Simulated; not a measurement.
{"formula": "MoS2", "space_group": "P6_3/mmc", "property": "point defect", "of": {"defect": "Mo vacancy"}, "method": {"name": "HSE06 supercell at one k-point, with the atoms relaxed from where r²SCAN+rVV10 left them after a search in PBEsol, and corrected for its size, with r²SCAN+rVV10's changes of energy in a larger supercell of 114 atoms", "program": "VASP 6.6.1, with our DFT code for the band gap and the permittivities, and pydefect 0.10.1 for the correction", "known_error": "This sort of defect wasn't checked systematically, but donors' levels deeper than 0.1 eV were 0.3 eV from measured ones on average, and anion vacancies' 0.5 eV; those tests had no larger supercell and no relaxation in the hybrid."}, "notes": ["Charges from +2 to −4 were calculated, in a supercell of 54 atoms whose images lie 9.5 Å apart. There, at one mean-value k-point, away from Γ, VASP relaxed 46 defect structures with PBEsol, and then, with r²SCAN+rVV10, the best at each charge that the defect held. A relaxation stops, often at its first step in the second functional, once it is predicted to gain under 4 meV more in the first or 8 meV in the second, and that gain is counted. One that runs out of steps may have up to 50 meV left. The size correction (after Kumagai and Oba) uses a static permittivity of 5.8 to 14.8 by axis.", "Each charge's spin was chosen at a k-point that splits degenerate levels, and in PBEsol unless another came close there, so a higher one may be the true one."], "caution": "Some of these results are doubtful; see the notes after them.", "structure": {"cell": {"a": 3.173, "c": 12.435}, "sites": [["Mo", "2c", "1/3", "2/3", 0.25], ["S", "4f", "1/3", "2/3", 0.6249]], "relaxed_in": "r²SCAN+rVV10", "starting_structure": "a measured one from the Crystallography Open Database"}, "values": {"host_band_gap_eV": 1.45, "stable_charges": null, "transition_levels": [{"charges": "0/-1", "above_valence_band_eV": null, "below_conduction_band_eV": null}, {"charges": "-1/-2", "above_valence_band_eV": null, "below_conduction_band_eV": null}]}, "ground_state": {"method": "r²SCAN+rVV10", "program": "our DFT code", "energy_above_hull_meV_per_atom": 0, "magnetic_order": "none"}, "notes_on_the_results": {"notes": ["VASP then relaxed the perfect cell and seven of the defect's structures in HSE06, on the same lattice but without dispersion forces. The perfect cell's atoms moved by up to 0.02 Å, which gained 0.19 eV, and the defect's structures were given the same moves beforehand. The valence-band top is the perfect cell's highest level, moved by r²SCAN's step from its k-point to the true top. The gap of 1.45 eV is HSE06's by our DFT code on r²SCAN's structure, less the 0.02 eV by which relaxing narrowed it at the cell's k-point.", "The study in r²SCAN has these doubts. At a charge of −1 the search missed a lower structure, that of the next charge, so its energy and levels aren't settled. That charge may be the lowest in mid-gap, so the energy there isn't settled. The hybrid started only from its structures, so a level beside a charge of −1 isn't settled here either.", "With r²SCAN+rVV10, VASP also relaxed the states that are stable or nearly so in a larger supercell, of 114 atoms whose images lie 13.8 Å apart, and corrected them likewise. That changed their energies by +0.19 eV at +1, +0.21 eV at 0, 0.00 eV at −1, −0.06 eV at −2, −0.03 eV at −3 and +0.28 eV at −4. HSE06 wasn't run in that cell, and its energies at those charges are given the same changes. A still larger cell might move a level by up to as much again, either way.", "As the Fermi level rises through the gap, the defect's charge seems to go from 0 to −1, then −2. (0/−1) isn't settled, and came out 0.23 eV above the valence-band top and 1.22 eV below the conduction-band bottom. (−1/−2) isn't settled, and came out 1.18 eV above the valence-band top and 0.28 eV below the conduction-band bottom. No positive state was found to be stable in the gap (though the crossing (+1/0) lies only 0.20 eV inside the valence band).", "Counting from the valence-band top, the study from r²SCAN+rVV10's energies, in HSE06's gap of 1.47 eV on r²SCAN's structure, has (0/−1) at 0.31 eV; (−1/−2) at 0.77 eV; (−2/−3) at 1.45 eV. Not all of that study's levels are settled.", "At a charge of −2, with two unpaired electrons and 61% of the atoms' spin on three Mo, its 6 nearest S (at first 2.39 Å away) move about 0.05 Å outwards. At a charge of −1, with one unpaired electron and 47% of the atoms' spin on two Mo, its 6 nearest S (at first 2.39 Å away) move by up to 0.1 Å outwards and 0.7 Å inwards, and two S have formed a bond of 2.03 Å. At a charge of 0, its 6 nearest S (at first 2.39 Å away) move by up to 0.1 Å outwards and 0.6 Å inwards, and two S have formed a bond of 2.04 Å.", "The defect's own relaxation in HSE06 gained 0.01 eV at +2, 0.01 eV at +1, 0.01 eV at 0, 0.01 eV at −1, 0.02 eV at −2, 0.02 eV at −3 and 0.01 eV at −4.", "The following capture's numbers are only for information, and aren't settled, since its level isn't. At a charge of −2 the defect can capture a hole from the valence-band top, which frees 1.18 eV. The atoms then move, by 5.9 amu^½ Å in mass-weighted distance, and give 0.36 eV to phonons, so the emission peaks at 0.82 eV. Of that relaxation, 0.02 eV is the correction for the cell's size, mostly for the ions' polarisation beyond it. The motion and its forces are only those within the cell. By the forces that set off that motion, the phonons' mean energy is 14 meV, and so the Huang–Rhys factor is 26. That makes the band 0.17 eV wide at half its height in the cold, and 0.33 eV at 300 K. The two states' parabolas cross 0.46 eV up, which is the classical barrier to capture without light. Any error in HSE06's gap passes into these energies.", "At a charge of −2 or above, the vacancy's holes can bond the anions around it in many ways. So further starting structures brought those anions together, or moved one towards the empty site. The most promising new structures, if any, were also relaxed in r²SCAN+rVV10, and count where it finds them clearly lower. A still lower one isn't ruled out. That near the conduction-band bottom, and at so high a charge, (−1/−2) may not lie in the gap at all, given the error of the correction for the cell's size. Not every starting structure settled in the search for a distortion that traps a hole at a charge of −4, so a lower state at a charge of −3 may have been missed.", "The remaining notes are on the crystal's structure and ground state.", "At its size, the gap in r²SCAN+rVV10 is typically 20 to 40% too narrow, by our tests, and can be under half the real one."]}, "run_times": {"this_property": ["Our DFT code, r²SCAN single point, 2 runs (6 atoms): 4 s (98 k-points) and 9 s (432 k-points) on 4 vCPUs (Intel Xeon).", "Our DFT code, r²SCAN single point with band energies, 4 runs (6 atoms): from 7 s (98 k-points, bands at 8 k-points) to 11 s (98 k-points, bands at 79 k-points) on 4 vCPUs (Intel Xeon), summing to 34 s.", "Our DFT code, HSE06 single point with band energies (6 atoms, 243 k-points, bands at 4 k-points): 47 s on 16 vCPUs (Intel Xeon).", "Our DFT code, r²SCAN DFPT Γ-point phonons, permittivity and Born charges with their ground state (6 atoms, 243 k-points, further k-points of its own for the field's response): 12 s on 16 vCPUs (Intel Xeon).", "pydefect, finite-size charge corrections, 56 runs: 2 to 3 s each on 4 vCPUs, summing to 2.0 min.", "Its runs, timed or not, include those on the perfect crystal, and the semilocal search for the defect's structures."]}}